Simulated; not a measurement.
{"formula": "SnSe", "space_group": "Cmcm", "property": "point defect", "of": {"defect": "Li on Sn's site"}, "method": {"name": "HSE06 supercell at one k-point, with the atoms held where r²SCAN+rVV10 left them after a search in PBEsol, and corrected for its size", "program": "VASP 6.6.1, with our DFT code for the band gap and the permittivities, and pydefect 0.10.1 for the correction", "known_error": "Only two deep acceptors' levels were checked, which were 0.06 and 0.13 eV deeper than measured."}, "notes": ["Charges from +1 to −1 were calculated, in a supercell of 48 atoms whose images lie 11.8 Å apart. There, at one mean-value k-point, away from Γ, VASP relaxed eight defect structures with PBEsol, and then, with r²SCAN+rVV10, the best at each charge that the defect held. A relaxation stops, often at its first step in the second functional, once it is predicted to gain under 4 meV more in the first or 8 meV in the second, and that gain is counted. One that runs out of steps may have up to 50 meV left. The size correction (after Kumagai and Oba) uses a static permittivity taken as 21 to over 200 by axis. In our DFT code's perturbation theory with r²SCAN a polar vibration is imaginary, at 68i cm⁻¹, so the crystal has no static permittivity of its own, and that vibration is taken as real and very soft.", "Only the nearest neighbours are listed, so longer bonds may be left out.", "A shallow level's depth isn't the hybrid's own, since the model takes its mass and permittivity from the study in r²SCAN.", "The remaining notes are on the crystal's structure and ground state.", "A real form can lie above another if it is made at high pressure or temperature. DFT can also misrank two forms, as r²SCAN puts rutile above anatase, and hcp Co above bcc."], "caution": "Some of these results are doubtful; see the notes after them.", "values": {"host_band_gap_eV": 0.48, "stable_charges": [0, -1], "transition_levels": [{"charges": "0/-1", "above_valence_band_eV": 0.0, "below_conduction_band_eV": 0.48, "kind": "shallow acceptor"}]}, "structure": {"cell": {"a": 4.249, "b": 11.787, "c": 4.224}, "sites": [["Sn", "4c", 0, 0.1252, 0.25], ["Se", "4c", 0, 0.3547, 0.25]], "relaxed_in": "r²SCAN+rVV10", "starting_structure": "a measured one from the Crystallography Open Database"}, "ground_state": {"method": "r²SCAN+rVV10", "program": "our DFT code", "energy_above_hull_meV_per_atom": 20, "magnetic_order": "none"}, "notes_on_the_results": {"notes": ["By its imaginary polar vibration the perfect crystal would distort at 0 K, and these numbers are for the undistorted form.", "VASP then ran HSE06 on two of the defect's structures and on the perfect cell, with the atoms held. Those are the states that were stable in r²SCAN or might become so, and the hybrid hasn't tested any other charge. The valence-band top is the perfect cell's highest level, moved by r²SCAN's step from its k-point to the true top, and the gap of 0.5 eV is HSE06's by our DFT code. These values leave out spin–orbit coupling, which narrows the ground state's gap by 0.03 eV.", "As the Fermi level rises through the gap, the defect's charge goes from 0 to −1. (0/−1) is shallow: no deeper state of its hole was found, and a hydrogen-like model with a calculated band mass of 0.13 free-electron masses binds it by under 0.01 eV. No positive state was found to be stable in the gap.", "Counting from the valence-band top, the study from r²SCAN+rVV10's energies, in the same gap, has (0/−1) shallow, under 0.01 eV from the valence-band top by a hydrogen-like model.", "At a charge of −1, it has 3 Se at 2.51 to 2.61 Å, where Sn had 5 Se at 2.70 to 3.01 Å (of which 2 Se are now 3.40 Å away), and lies 0.4 Å off the site.", "In HSE06 some of the charge is in a band at a charge of 0, so that state is left out.", "These further numbers aren't settled. A state at a charge of 0 isn't counted, since some of the charge is in a band. If it is counted, then by HSE06's own states, at 0 and −1, (0/−1) lies 0.22 eV inside the valence band. The energy of so spread a hole depends on the cell. At its one k-point, the perfect crystal's highest filled level lies 0.35 eV below the valence-band top, and the hole gains up to 0.10 eV by exchange with itself.", "The remaining notes are on the crystal's structure and ground state.", "The crystal lies 20 meV per atom above another structure of this formula, one from the Materials Project in space group Pnma.", "In r²SCAN+rVV10, a gap as narrow as this crystal's is often half the real one, or less."]}, "run_times": {"this_property": ["Our DFT code, r²SCAN single point, 2 runs (4 atoms): 4 s (120 k-points) and 7 s (420 k-points) on 4 vCPUs (AMD EPYC).", "Our DFT code, r²SCAN single point with band energies, 4 runs (4 atoms): from 5 s (192 k-points, bands at 4 k-points) to 7 s (216 k-points, bands at 24 k-points) on 4 vCPUs, summing to 26 s.", "Our DFT code, HSE06 single point with band energies (4 atoms, 189 k-points, bands at 10 k-points): 85 s on 16 vCPUs (Intel Xeon).", "Our DFT code, r²SCAN DFPT Γ-point phonons, permittivity and Born charges with their ground state (4 atoms, 420 k-points, 990-point k-mesh for the density and further k-points of its own for the field's response): 53 s on 16 vCPUs (AMD EPYC).", "pydefect, finite-size charge corrections, 8 runs: 3 s each on 4 vCPUs (AMD EPYC), summing to 24 s.", "Its runs, timed or not, include those on the perfect crystal, and the semilocal search for the defect's structures."]}}